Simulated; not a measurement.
{"formula": "C14H16B2FeO4", "space_group": "C2/m", "property": "refractive index and optical absorption", "method": {"name": "r²SCAN+rVV10 by independent particles, moved to HSE06's gap, without excitons, local fields, phonons or spin–orbit coupling", "program": "dft"}, "notes": ["The onsets rest on HSE06's gap, which is too narrow in such crystals, and leave out excitons, which lower a real edge and so take back much of that error, or reverse it. In our two tests, that gap lay 0.3 and 0.4 eV above the measured edge of absorption.", "Coordinates of k are in the reciprocal axes of the conventional cell.", "The remaining notes are on the crystal's structure and ground state.", "In a crystal of molecules, the gap in r²SCAN+rVV10 was typically 35 to 45% narrower than by G₀W₀ in our tests."], "caution": "Some of these results are doubtful; see the notes after them.", "values": {"refractive_index_at_long_wavelengths": 1.72, "electronic_permittivity": 2.94, "refractive_index_at_589_nm": 1.74, "refractive_index_at_589_nm_by_polarisation": {"along b": 1.69, "at 6° from a": 1.74, "nearly perpendicular to the ab plane": 1.79}, "birefringence_at_long_wavelengths": 0.086, "birefringence_at_589_nm": 0.103, "abbe_number": 42, "onset_of_direct_absorption_at_1_per_μm_eV": 5.84, "onset_above_band_gap_eV": 1.1, "onset_of_direct_absorption_at_10_per_μm_eV": 5.9, "direct_absorption_at_589_nm_per_μm": 0, "efficiency_of_an_ideal_solar_cell_0.5_μm_thick_by_direct_absorption_percent": 0.0}, "structure": {"cell": {"a": 6.921, "b": 9.763, "c": 9.762, "beta": 104.93}, "sites": [["Fe", "2a", 0, 0, 0], ["H", "8j", 0.0448, 0.3774, 0.361], ["H", "8j", 0.1212, 0.2232, 0.1829], ["H", "8j", 0.1427, 0.3611, 0.9795], ["H", "8j", 0.2344, 0.3777, 0.5233], ["B", "4i", 0.0875, 0, 0.6999], ["C", "4i", 0.0727, 0, 0.2163], ["C", "8j", 0.1536, 0.1181, 0.1629], ["C", "8j", 0.1892, 0.4209, 0.4167], ["C", "8j", 0.2182, 0.4267, 0.9209], ["O", "8j", 0.1644, 0.1175, 0.6581]], "relaxed_in": "r²SCAN+rVV10", "starting_structure": "a measured one from the Crystallography Open Database"}, "ground_state": {"method": "r²SCAN+rVV10", "program": "dft", "energy_above_hull_meV_per_atom": 244, "magnetic_order": "none"}, "notes_on_the_results": {"notes": ["The shift to HSE06's gap, of 1.78 eV, is probably set by d or f levels. It would then be false for the other transitions, and this spectrum far from the real one.", "Every transition is moved up by 1.78 eV, which makes the least direct gap 4.76 eV, as in HSE06. The band gap in HSE06 is 4.74 eV, and without phonons nothing is absorbed between the two.", "The transition across r²SCAN+rVV10's least direct gap, at a point near k = (0.48, 0, 0.01), is forbidden or nearly so: its Kane energy 2|p|²/m is under 0.01 eV. The first transition at that point whose mean Kane energy is 1 eV or more lies 1.72 eV higher.", "Direct absorption that is under 1 per μm, but can still matter in a thick piece, begins at the least direct gap of 4.76 eV.", "Some polarisation reaches 1 per μm at 4.84 eV, but from 4.96 to 5.82 eV none does, and only at 6.49 eV do they all. The first polarisation lies perpendicular to the ab plane and the last at 13° from a, 79° apart. In between, the strongest absorption falls back to 0.00 per μm, at 5.72 eV.", "Up to 12 eV, the mean ε₂, smoothed by 0.1 eV, has peaks of 2.0 at 6.0 eV, 5.4 at 6.9 eV, 2.9 at 8.2 eV and 3.1 at 9.1 eV.", "A weaker band lies below the main absorption, and the onset at 1 per μm may be either's.", "If this gap lies between the filled and the empty d levels of Fe, HSE06 may overstate it, since in pyrite it sets such levels over 1 eV farther apart than GW does (Zhang and Jiang, 2021, Front. Chem. 9, 747972). The onsets would then be too high, and the index too low.", "The remaining notes are on the crystal's structure and ground state.", "Its volume ends 6% smaller than in the measured structure from which it began. The calculation leaves out thermal and zero-point expansion."], "on_the_method": {"known_error": "In our test on pyrite, in which so large a shift was set by d levels, this method put the edge of absorption over 1 eV too high."}}, "run_times": {"this_property": ["HSE06 single point with band energies (37 atoms, 30 k-points, bands at 6 k-points): 21 s on 16 vCPUs (AMD EPYC).", "r²SCAN+rVV10 single point with independent-particle optics (37 atoms, 63 k-points, 147 bands, k·p interpolation between the k-points): 30 s on 16 vCPUs (AMD EPYC).", "r²SCAN+rVV10 single point with independent-particle optics (37 atoms, 63 k-points, 1 k-point for the optics, 56 empty bands): 15 s on 16 vCPUs (AMD EPYC).", "Together these used 18 vCPU-minutes."]}}